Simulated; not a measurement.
{"fragment": "H", "formula": "H", "covered_by": "(MeCp)*, 3 in the cell, or 1.7 a nm²", "abbreviations": {"MeCp": "methylcyclopentadienyl, C6H7"}, "face": "Rh(211)", "about": "Part of a network of reactions for the thermal atomic layer deposition of Rh on itself. The slab was cut from the crystal at rev-vdW-DF2's lattice (a = 3.811 Å), and is 8.4 Å thick, with its lowest 50% of atoms held. It has (111) terraces three atoms wide, between (100) steps. In rev-vdW-DF2's tests of this slab with Cl, CO and an adatom, a finer k-mesh than the energies' moved an energy of adsorption by up to 0.02 eV (1.3%), a wider cell (where the site was the same) by 0.006 eV (0.4%), and more held layers by 0.03 eV (1.7%), where the percentages are of those energies' mean size. The clean slab has no moment in rev-vdW-DF2, but r²SCAN+rVV10 has a magnetic state that is 2 meV an atom lower, which isn't used.", "method": "Plane-wave PAW DFT in our DFT code. rev-vdW-DF2 made the structures and vibrations, from starts that learned potentials proposed, and r²SCAN+rVV10, optB88-vdW and RPBE are single points on those structures. optB88-vdW is close kin to rev-vdW-DF2, so their agreement shows little. RPBE has no dispersion, so it binds large fragments too weakly, to the slab and to each other. A star marks what is adsorbed. Energies are electronic, with no zero-point energy unless they say so. PET-MAD ran with D3 dispersion. The slab is Rh120, with its lowest 60 atoms held, in a cell of 1.78 nm² by 25 Å, with a dipole correction. Its k-mesh is 2×2 shifted for structures and 2×2 shifted for energies, which are extrapolated from a Gaussian smearing of 0.2 eV. Each energy had a search for lower electronic states. rev-vdW-DF2's also tested for a magnet, and the other methods have spin only where it found one. In a bond or a structure the slab's atoms are marked (s) and the layer's (l), and z is from the slab's highest atom under the layer alone. Atoms count as bonded within 1.22 times the sum of their covalent radii plus 0.1 Å, and hollows of different stacking aren't told apart. Wavenumbers are with the slab held still, so by the reduced mass the stretch of a bond to one of its atoms is too low, by up to about half where that atom is much the lighter. The layer is held still too, so the stretch of a heavy atom's bond to one of its light atoms can be several times too low. The layer's copies are spectators, and whatever the equation names is added to them. Every structure has that same count, which stay whole on the slab but are arranged anew, and its energy is taken against the layer alone, as its own search arranged it, which needn't be the lowest way. What is added can squeeze the spectators into the rest of a small cell, which can cost more than on a wide face at this coverage. Only a metal atom that is added, bare or in a complex, may bond to spectators, and not if one of its ligands is their like. Any other bond to one counts as another species, and so as another step. Whether such a layer would form, or last at a process's temperature, isn't tested here.", "the_layer_alone_in_rev-vdW-DF2": {"copies_by_their_bonds": {"C to 1 Rh (×5)": 3}}, "known_errors": ["Against 9 binding energies of H, O and small molecules on Ru, Rh and Ir, derived from measurements, the mean absolute error was 0.33 eV (29% of the mean size) in rev-vdW-DF2, 0.49 (43%) in r²SCAN+rVV10, 0.33 (29%) in optB88-vdW and 0.29 (25%) in RPBE. In rev-vdW-DF2, all of them were too strong. RPBE's error is mostly that of NH₃ and two alkanes, which it binds too weakly or not at all. In rev-vdW-DF2, 7 differences between them of over 0.2 eV (0.61 on average) were 25% off, and 100% had the right sign. So rev-vdW-DF2 missed our pass mark (0.2 eV and 25%, with differences under 50% off and 85% right in sign). Trends between faces are barely tested. No measured case had a halogen, a precursor or a large ligand, or was on Mo or a compound.", "That check is of clean faces. Among spectators only two values were checked, water's binding among O on Ru and CO's barrier to burning among O on Rh (with 0.44 of a layer, against the measured 0.5), and the mean absolute error was 0.18 eV (20% of the mean size) in rev-vdW-DF2, 0.33 (37%) in r²SCAN+rVV10, 0.18 (21%) in optB88-vdW and 0.27 (30%) in RPBE. These are too few for a pass.", "A lower arrangement may exist. A fragment that is no step's reactant has seldom had such a start.", "Of 161 random states and tops on covered faces, a search twice as long from another seed found one lower by over 0.1 eV for 29 (18%), by 1.12 eV at most, and only a higher one for 25. It found one for 1 of the 2 that had none.", "In 14 random cases with no spin in the narrower cells, VASP's r²SCAN+rVV10 gave the saddles' heights over their two ends within 0.008 eV of this program's on average (1.0% of their mean size), and 0.04 eV at worst."], "search": "The learned potential PET-MAD relaxed 66 starts, and then 32 changes to the lowest. Some were set aside, as it bonded to a spectator (2 starts); a spectator broke up (1 start). Another learned potential relaxed the lowest again. DFT relaxed 4 of the proposed structures.", "reaction": "0.5 H2(g) → H*", "its_energy_eV": {"covered": {"rev-vdW-DF2": -0.61, "r²SCAN+rVV10": -0.72, "optB88-vdW": -0.57, "RPBE": -0.51, "range": "0.21 eV, 35% of their mean size (0.15 eV without RPBE)", "signs": "agree"}, "clean": {"rev-vdW-DF2": -0.56, "r²SCAN+rVV10": -0.68, "optB88-vdW": -0.52, "RPBE": -0.43}}, "rise_from_the_clean_face_eV": {"rev-vdW-DF2": -0.05, "r²SCAN+rVV10": -0.04, "optB88-vdW": -0.05, "RPBE": -0.08, "range": "0.04 eV, of values near zero (0.01 eV without RPBE)", "signs": "agree"}, "in_rev-vdW-DF2": {"bonded": "H to 2 Rh", "bonded_on_the_clean_face": "H to 2 Rh", "bonds_to_the_slab_Å": {"H1–Rh(s)": [1.76, 1.77]}, "bader_charge_e": -0.2, "work_function_eV": {"the_layer_alone": 4.05, "with_it": 4.1}, "wavenumbers_cm-1": "315 1021 1288", "to_the_nearest_spectators_Å": ["H1–H(l) 3.08", "H1–H(l) 3.35", "H1–H(l) 5.14"], "structure_Å": "H1 0.00 0.00 1.00; Rh(s) -0.72 1.23 -0.05; Rh(s) -0.19 -1.40 -0.05; H(l) 2.96 -0.64 1.61; H(l) 1.13 -2.66 2.69; H(l) 1.15 4.94 1.81"}, "notes": ["Some of the clean face's values are from a cell of another width."], "run_times": ["a search for a fragment's layers with the learned potential PET-MAD (250 atoms): 10,582 s on 16 vCPUs (AMD EPYC).", "anneals by molecular dynamics, and relaxations with a learned potential, and not DFT (159 atoms): 96 s on one shared H100.", "relaxations with a learned potential, and not DFT, 2 runs (159 to 160 atoms): 2 s each on one shared H100.", "rev-vdW-DF2 relaxation of a slab in our DFT code, 9 runs (159 to 160 atoms): 246 to 1,196 s each on 16 vCPUs (AMD EPYC, Intel Xeon).", "rev-vdW-DF2 single point on a slab in our DFT code, with a search for lower electronic states, 4 runs (159 to 160 atoms): 113 to 1,054 s each on 16 vCPUs (AMD EPYC, Intel Xeon).", "a search for a fragment's poses with the learned potential PET-MAD (121 atoms): 96 s on 16 vCPUs (AMD EPYC).", "a search for a fragment's poses among spectators with the learned potential PET-MAD (160 atoms): 460 s on 16 vCPUs (Intel Xeon).", "r²SCAN+rVV10 single point on a slab in our DFT code, with a search for lower electronic states, 2 runs (159 to 160 atoms): 305 to 660 s each on 16 vCPUs (AMD EPYC, Intel Xeon).", "optB88-vdW single point on a slab in our DFT code, with a search for lower electronic states, 2 runs (159 to 160 atoms): 114 to 123 s each on 16 vCPUs (AMD EPYC).", "RPBE single point on a slab in our DFT code, with a search for lower electronic states, 2 runs (159 to 160 atoms): 84 to 156 s each on 16 vCPUs (AMD EPYC, Intel Xeon).", "rev-vdW-DF2 force constants of an adsorbate by finite differences in our DFT code (160 atoms): 940 s on 16 vCPUs (Intel Xeon)."]}